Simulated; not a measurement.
{"formula": "Fe3RuIr12", "space_group": "P4/mmm", "property": "Mössbauer parameters", "of": {"nucleus": "193Ir"}, "method": {"name": "r²SCAN", "program": "dft", "known_error": "These runs use the DFT code's usual PAW data, as the ground state did."}, "notes": ["The hyperfine field rests on the calculated magnetic order, leaves out its orbital and dipolar parts, which can be as large, and isn't given as a value. It has hardly been tested at this nucleus, and may be several times off.", "Spin–orbit coupling is left out, which can move the gradients at and beside Ir. In our tests it moved some heavy elements' by next to nothing, and Bi's in Bi₂Se₃ by over half.", "The gradients are those of the magnetic state, whose order, uneven filling of the orbitals or slight distortion can give a site a gradient or an asymmetry that the structure's symmetry forbids.", "A range runs over a site's atoms, which the magnetic state makes differ.", "The remaining notes are on the crystal's structure and ground state.", "r²SCAN puts the magnetic metals Cr, Fe and Co too low in energy beside many of their compounds, so one that has been made can seem unstable, most of all where that element is among its competing phases.", "r²SCAN can give a metal moments that are too large, or that the real one lacks, and can choose the wrong order."], "caution": "Some of these results are doubtful; see the notes after them.", "values": {"sites": {"Ir1": {"isomer_shift_mm_per_s": 0.39, "quadrupole_splitting_mm_per_s": -0.86, "Vzz_1e21_V_per_m2": -5.55, "asymmetry": 0.1, "Vzz_axis": "along c", "contact_hyperfine_field_T": null}, "Ir2": {"isomer_shift_mm_per_s": 0.51, "quadrupole_splitting_mm_per_s": -0.17, "contact_hyperfine_field_T": null}, "Ir3": {"isomer_shift_mm_per_s": 0.33, "quadrupole_splitting_mm_per_s": -0.77, "Vzz_1e21_V_per_m2": -4.97, "asymmetry": 0.02, "Vzz_axis": "along c", "contact_hyperfine_field_T": null}, "Ir4": {"isomer_shift_mm_per_s": {"from": 0.37, "to": 0.41}, "quadrupole_splitting_mm_per_s": {"from": -0.82, "to": -0.57}, "Vzz_1e21_V_per_m2": {"from": -5.31, "to": -3.68}, "asymmetry": {"from": 0.0, "to": 0.03}, "Vzz_axis": "at right angles to c", "contact_hyperfine_field_T": null}, "Ir5": {"isomer_shift_mm_per_s": {"from": 0.39, "to": 0.41}, "quadrupole_splitting_mm_per_s": {"from": -0.58, "to": -0.52}, "Vzz_1e21_V_per_m2": {"from": -3.75, "to": -3.38}, "asymmetry": {"from": 0.12, "to": 0.17}, "Vzz_axis": "at right angles to c", "contact_hyperfine_field_T": null}}, "mean_isomer_shift_mm_per_s": 0.39}, "structure": {"cell": {"a": 3.808, "c": 15.291}, "sites": [["Fe", "1a", 0, 0, 0], ["Fe", "2g", 0, 0, 0.2466], ["Ru", "1b", 0, 0, 0.5], ["Ir", "1c", 0.5, 0.5, 0], ["Ir", "1d", 0.5, 0.5, 0.5], ["Ir", "2h", 0.5, 0.5, 0.25], ["Ir", "4i", 0, 0.5, 0.1249], ["Ir", "4i", 0, 0.5, 0.3757]], "relaxed_in": "r²SCAN", "starting_structure": "a calculated one from the Alexandria database"}, "ground_state": {"method": "r²SCAN", "program": "dft", "energy_above_hull_meV_per_atom": 13, "magnetic_order": "antiferromagnetic"}, "notes_on_the_results": {"notes": ["The parameters are for atoms at rest. Velocities are for the γ ray of 73 keV. The splitting has the sign of eQVzz, for the ground level's tabulated quadrupole moment Q of +751 mb (Stone, IAEA, INDC(NDS)-0833, 2021). A site's number counts its element's sites in the structure's order.", "At Ir1, a coarser mesh of k-points changes the quadrupole splitting by 0.06 mm/s.", "At Ir1 the calculation gives a contact hyperfine field of zero.", "At Ir2, a coarser mesh of k-points changes the quadrupole splitting by 0.08 mm/s.", "So its gradient, in 10²¹ V/m², isn't given as a value: Vzz = −1.08 along c and η = 0.46.", "At Ir2 the calculation gives a contact hyperfine field of zero.", "At Ir3, a coarser mesh of k-points changes the quadrupole splitting by 0.05 mm/s.", "At Ir3 the calculation gives a contact hyperfine field of zero.", "At Ir4, a coarser mesh of k-points changes the quadrupole splitting by 0.06 mm/s.", "At Ir4 the calculation gives a contact hyperfine field of size 0.0 T.", "At Ir5, a coarser mesh of k-points changes the quadrupole splitting by 0.07 mm/s.", "At Ir5 the calculation gives a contact hyperfine field of size 0.0 to 13.1 T.", "By Löwdin's projections in the DFT code, Ir1's d orbitals hold 7.96 electrons, and dxy + dx²−y² − (dxz + dyz)/2 − dz² is +0.09, with z along the axis of Vzz; Ir3's d orbitals hold 7.95 electrons, and dxy + dx²−y² − (dxz + dyz)/2 − dz² is +0.10, with z along the axis of Vzz; Ir4's d orbitals hold 7.96 electrons, and dxy + dx²−y² − (dxz + dyz)/2 − dz² is +0.10, with z along the axis of Vzz. These counts move charge from anions to cations, so they compare only between sites with like neighbours, and to about 0.03 electron. A positive imbalance makes Vzz more positive, but uneven p orbitals, which aren't counted, often outweigh it.", "The isomer shift is against Ir metal, from the density at the nucleus by a straight line that is fitted to the measured shifts of 7 sites. So few sites make the known error itself unsure, and five of them are complex ions, which we calculated in salts of our own choice.", "The remaining notes are on the crystal's structure and ground state.", "In its magnetic order, a distortion strains the crystal by up to 0.2%, which is averaged out in the structure that is given."]}, "run_times": {"this_property": ["r²SCAN single point with electric field gradients (32 atoms, 224 k-points, spin-polarised): 6.3 min on 16 vCPUs (Intel Xeon).", "r²SCAN single point with electric field gradients on a coarser k-mesh as a check (32 atoms, 112 k-points, spin-polarised): 2.4 min on 16 vCPUs (Intel Xeon).", "r²SCAN single point (32 atoms, 352 k-points, spin-polarised): 5.8 min on 16 vCPUs (Intel Xeon).", "Together these used 3.9 vCPU-hours."]}}